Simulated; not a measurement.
{"formula": "Na3Pr2TbTe6", "space_group": "C2/m", "property": "band gap", "method": {"name": "HSE06, without phonons or spin–orbit coupling, but for the values that name the coupling", "program": "our DFT code", "known_error": "In our tests on six semiconductors with 4f electrons in the core, HSE06's gap was narrower than the measured one, mostly an edge of absorption, by 0.35 eV on average and by up to 0.6."}, "notes": ["Real 4f levels can lie within the gap, and absorb light below it.", "Coordinates of k are in the reciprocal axes of the conventional cell.", "The remaining notes are on the crystal's structure and ground state.", "Pr and Tb are calculated as trivalent, with their 4f electrons held in the core, so those moments and levels are left out. Their PAW files are pslibrary's, regenerated with an added f projector that was set by agreement with VASP.", "The ground state's values with spin–orbit coupling are our DFT code's without it, plus the changes that VASP finds in r²SCAN, since our DFT code can't add it with our PAW files that hold 4f electrons in the core."], "caution": "The crystal's structure or ground state is in some doubt; see the notes after the results.", "values": {"band_gap_eV": 1.72, "gap_type": "indirect", "valence_top_at": "Γ", "conduction_bottom_at": "zone-boundary point k = (0, 1, 0)", "least_direct_gap_eV": 2.29, "least_direct_gap_at": "zone-boundary point k = (0.5, 0.5, −0.5)", "band_gap_with_spin_orbit_eV": 1.43, "least_direct_gap_with_spin_orbit_eV": 2.19}, "structure": {"cell": {"a": 7.795, "b": 13.502, "c": 7.877, "beta": 109.27}, "sites": [["Na", "2a", 0, 0, 0], ["Na", "4g", 0, 0.3308, 0], ["Pr", "4h", 0, 0.1663, 0.5], ["Tb", "2d", 0, 0.5, 0.5], ["Te", "4i", 0.256, 0, 0.742], ["Te", "8j", 0.2431, 0.3374, 0.742]], "relaxed_in": "r²SCAN+rVV10", "starting_structure": "a calculated one from the Alexandria database"}, "ground_state": {"method": "r²SCAN+rVV10", "program": "our DFT code", "energy_above_hull_meV_per_atom": 2, "band_gap_eV": 1.39, "band_gap_with_spin_orbit_eV": 1.1, "magnetic_order_without_4f_moments": "none"}, "notes_on_the_results": {"notes": ["The gap with spin–orbit coupling is HSE06's, less the 0.29 eV that the coupling takes from the gap in VASP's r²SCAN on this structure. That is only an estimate, and may be too wide, since VASP's band edges weren't searched for. The least direct gap with it is estimated in the same way. The coupling can't be added in our DFT code, since our PAW files with 4f electrons in the core are only scalar-relativistic.", "The remaining notes are on the crystal's structure and ground state.", "The ground state's band edges weren't searched for again with spin–orbit coupling, so its gap with that may be too wide."]}, "run_times": {"this_property": ["Our DFT code, HSE06 single point with band energies (12 atoms, 36 k-points, bands at 6 k-points): 4.9 min on 16 vCPUs (Intel Xeon)."]}}